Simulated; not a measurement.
{"formula": "CoNi3", "space_group": "Imm2", "property": "magnetic moments under pressure", "method": {"name": "r²SCAN, from cells of slightly less and more volume with the shape and atoms relaxed, at 0 K", "program": "dft", "known_error": "In our tests of r²SCAN on three strongly magnetic metals, the net moment's fall with pressure was within 12% of the measured one in two of them, but three times too small in YFe₂, and in 29 crystals whose d ln m/d ln V was 1 or more, another meta-GGA found no magnetic order in half, and typically differed by a factor of two in the rest."}, "notes": ["The remaining notes are on the crystal's structure and ground state.", "r²SCAN puts the magnetic metals Cr, Fe and Co too low in energy beside many of their compounds, so one that has been made can seem unstable, most of all where that element is among its competing phases.", "r²SCAN can give a metal moments that are too large, or that the real one lacks, and can choose the wrong order."], "values": {"log_moment_slope_with_log_volume": 0.59, "hydrostatic_bulk_modulus_GPa": 221}, "structure": {"cell": {"a": 2.455, "b": 8.051, "c": 4.277}, "sites": [["Co", "2a", 0, 0, 0], ["Ni", "2b", 0, 0.5, -0.0004], ["Ni", "4d", 0, 0.251, 0.6677]], "relaxed_in": "r²SCAN", "starting_structure": "a calculated one from the Alexandria database"}, "ground_state": {"method": "r²SCAN", "program": "dft", "energy_above_hull_meV_per_atom": 39, "magnetic_order": "ferromagnetic"}, "notes_on_the_results": {"notes": ["With 2% less and more volume (steps of 0.02 in ln V), and the shape and atoms relaxed, in the same magnetic order, the pressure changes by +4.64 and −4.21 GPa, which is a bulk modulus of 221 GPa. Each 1% of volume changes a by 0.33%, b by 0.33% and c by 0.34%.", "The integral of the spin density's size, which is 1.23 μB per atom, changes by −1.18% when squeezed and by +1.18% when stretched, so d ln m/d ln V is 0.59. The net moment changes by −0.039 and +0.039 μB per formula unit.", "The remaining notes are on the crystal's structure and ground state.", "Another structure of this formula, one built by analogy with a form of CoPt₃, in space group R-3m, lies 24 meV per atom below the crystal."]}, "run_times": {"this_property": ["r²SCAN relaxation in a fixed cell, 8 runs (4 atoms, 5,184 k-points, spin-polarised): from 15 s (1 step) to 89 s (3 steps) on 16 vCPUs, summing to 7.8 min."]}}